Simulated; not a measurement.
{"what": "the Si 2p XPS line, atom by atom", "series": ["the Si 2p line in this stack, by the atom's bonds and depth, with typical atoms of the commonest and the most unlike bondings"], "stack": "Ge on Si₀.₂₅Ge₀.₇₅(001)", "model": "The clean cell has 192 atoms and is 11.2 × 11.2 Å in the plane. It repeats 17 Å of Ge and 17 Å of Si₀.₂₅Ge₀.₇₅, with no vacuum. The cell is a coherent (001) superlattice of 17 Å of Ge and 17 Å of Si₀.₂₅Ge₀.₇₅, with Si₀.₂₅Ge₀.₇₅'s r²SCAN lattice constant in the plane (a = 5.610 Å). The Ge is compressed by 1.2%. The alloy is quasi-random, with nearly its mean composition in each plane, and its band edges are those of a small cell that was chosen to match larger random ones'. It was built from the ideal lattices, and r²SCAN relaxed its atoms and, with the alloy ordered, its period.", "method": "XPS binding energies by ΔSCF in VASP 6.6.1, with plane waves to 420 eV and PAW potentials, in the screened hybrid HSE06, the meta-GGA r²SCAN and the GGA PBEsol, each self-consistent. A binding energy is the total energy with one core electron taken from one atom, less the ground state's, with the atoms held. The valence electrons relax about the hole. The hole is spherical and has no spin, and the other core electrons are frozen, so there are no multiplets, spin–orbit splittings, satellites or widths. The structures were relaxed beforehand in our DFT code's HSE06. The runs have the one k-point (¼, ¼, ¼). The electron leaves the cell, and the hole's periodic images are removed by this study's own solution of Komsa and Pasquarello's model, with the layers' calculated optical permittivities. That leaves a lone hole at its nearest interface, with the thick layer on each side going on for ever, and with any layer of under 8.5 Å between them as it is. No layer has free carriers. The PAW files are Ge_d_GW and Si_GW. VASP's warning from BRMIX comes once, as a charged cell's run starts from neutral atoms' densities, and is harmless there. Where mixing didn't settle, a run went on by direct minimisation, and any error from FEXCP is that first try's.", "known_errors": "Against measurements, this study's HSE06 values (r²SCAN's at metals) were off on average by 0.32 eV (28.4%) in 55 shifts of atoms at interfaces or defects (with the right sign in 50 of the 51 of 0.3 eV or more), 0.33 eV (12.1%) in 16 shifts between layers (with the right sign in 16 of the 16 of 0.3 eV or more) and 0.42 eV (42% of a typical shift of 1 eV) in 38 lines counted from another element's or from a metal's Fermi level. Our marks are 25% with nine right signs in ten for each of the first two groups, and 0.5 eV for the third. By those, the first misses. Without GeO₂'s values, whose miss led us to change Ge's PAW file, the first group was 0.29 eV (26.6%) off, and the first misses. 49 more measured values have no calculated one. A measured peak's assignment to a bonding is itself often inferred, and some were measured on another shell, as Ga's and Ge's 3d. Of the shifts in the first two groups, Si's 36 were 0.20 eV (10.8%) off. As a test of the frozen core, HSE06's shifts between gas molecules were set against all-electron ΔSCF in PySCF: Si 2p was, on average over 5 shifts, 0.26 eV (12%) too large. In r²SCAN, a cell of twice the area moved six shifts in three clean stacks by up to 0.04 eV (4% of a shift of 1 eV), and a 4 × 4 mesh of k-points by up to 0.01. A shift between two layers includes this model's interface dipole. Its error can only be judged from the band offsets, which have the functional's own error too.", "conventions": "A shift is positive where the binding energy is higher, and counts from a layer's mean line in the clean stack: Si 2p from that of the Si₀.₂₅Ge₀.₇₅. A mean line is that of the layer's regular inner atoms, with their mean initial state and the mean screening of up to three of them. A shift's initial-state part is that of the core's Kohn–Sham level in the ground state, and its final-state part is the rest, which comes from how the hole is screened. Each binding energy is calculated as a difference from the same line in a gas, and put on an absolute scale by the measured Si 2p at 107.3 eV in SiH₄ (as given in Ozaki, arXiv:1607.05544, 2016). A shift uses no measured value. The valence edge of Ge is its bulk's, at the layer's middle in the clean stack, in each functional's own bands, and a crystal's includes spin–orbit coupling. Its distance from this cell's last filled level is our DFT code's, with r²SCAN's for PBEsol. A measurement from the Fermi level is higher by that level's height over the edge. An IAO charge is an atom's charge in our DFT code's intrinsic atomic orbitals, in HSE06, without the hole. Atoms keep their numbers in the clean stack. A depth counts from the plane that divides two layers, which an interface's own atoms can lie on either side of. Interface 1 is the (001) interface of Ge under Si₀.₂₅Ge₀.₇₅. Interface 2 is the (001) interface of Si₀.₂₅Ge₀.₇₅ under Ge.", "mean_lines": [{"line": "Si 2p", "layer": "Si₀.₂₅Ge₀.₇₅", "inner_atoms": 16, "of_which_a_hole_counts_in_the_mean": 1, "shift_eV": "the zero", "Si 2p binding energy from the valence edge of Ge, eV": {"HSE06": 99.92, "r²SCAN": 100.03, "PBEsol": 100.31}, "standard_deviation_of_their_initial_state_shifts_in_PBEsol_eV": 0.04, "slope_of_the_layer's_initial_state_shifts_along_z_in_PBEsol_eV_per_nm": 0.0, "part of the line that is screening by the other layers, in the continuum model, eV": 0.0}], "atoms_with_a_hole": [{"atom": "Si99", "place": "0.7 Å into the Si₀.₂₅Ge₀.₇₅ from interface 1", "bonds_angstrom": {"Ge96": 2.4, "Ge91": 2.401, "Ge111": 2.402, "Ge108": 2.405}, "iao_charge": 0.08, "Si 2p shift, eV": {"HSE06": -0.02, "r²SCAN": -0.01, "PBEsol": -0.01}, "parts_of_PBEsol's_shift_eV": {"initial_state": 0.02, "final_state": -0.03}}, {"atom": "Si144", "place": "7.7 Å into the Si₀.₂₅Ge₀.₇₅ from interface 1", "bonds_angstrom": {"Ge132": 2.4, "Ge152": 2.404, "Ge136": 2.408, "Ge148": 2.41}, "iao_charge": 0.09, "Si 2p shift, eV": {"HSE06": 0.0, "r²SCAN": 0.01, "PBEsol": 0.01}, "parts_of_PBEsol's_shift_eV": {"initial_state": 0.04, "final_state": -0.03}}, {"atom": "Si150", "place": "7.7 Å into the Si₀.₂₅Ge₀.₇₅ from interface 2", "bonds_angstrom": {"Si157": 2.357, "Ge142": 2.408, "Ge156": 2.409, "Ge139": 2.409}, "iao_charge": 0.06, "Si 2p shift, eV": {"HSE06": -0.01, "r²SCAN": -0.01, "PBEsol": -0.01}, "parts_of_PBEsol's_shift_eV": {"initial_state": -0.01, "final_state": 0.0}}, {"atom": "Si163", "place": "4.9 Å into the Si₀.₂₅Ge₀.₇₅ from interface 2", "bonds_angstrom": {"Si160": 2.371, "Si175": 2.371, "Ge172": 2.405, "Ge155": 2.417}, "iao_charge": 0.04, "Si 2p shift, eV": {"HSE06": -0.02, "r²SCAN": -0.03, "PBEsol": -0.02}, "parts_of_PBEsol's_shift_eV": {"initial_state": -0.04, "final_state": 0.02}}, {"atom": "Si175", "place": "3.5 Å into the Si₀.₂₅Ge₀.₇₅ from interface 2", "bonds_angstrom": {"Si163": 2.371, "Si179": 2.377, "Si183": 2.383, "Ge167": 2.414}, "iao_charge": 0.02, "Si 2p shift, eV": {"HSE06": -0.02, "r²SCAN": -0.03, "PBEsol": -0.05}, "parts_of_PBEsol's_shift_eV": {"initial_state": -0.08, "final_state": 0.03}}, {"atom": "Si192", "place": "0.7 Å into the Si₀.₂₅Ge₀.₇₅ from interface 2", "bonds_angstrom": {"Si183": 2.368, "Ge180": 2.404, "Ge8": 2.407, "Ge3": 2.41}, "iao_charge": 0.06, "Si 2p shift, eV": {"HSE06": -0.01, "r²SCAN": -0.02, "PBEsol": -0.02}, "parts_of_PBEsol's_shift_eV": {"initial_state": -0.01, "final_state": -0.01}}], "agreement_of_the_functionals_on_those_shifts": {"margin": 0.1, "all methods": {"on_each_atom's_sign": {"agree": 0, "disagree": 0, "too_close_to_tell": 6}, "on_each_pair's_order": {"agree": 0, "disagree": 0, "too_close_to_tell": 15}}, "r²SCAN against HSE06": {"on_each_atom's_sign": {"agree": 0, "disagree": 0, "too_close_to_tell": 6}, "on_each_pair's_order": {"agree": 0, "disagree": 0, "too_close_to_tell": 15}, "mean_difference": -0.00167, "mean_absolute_difference_as_percent_of_the_mean_size": null, "mean_absolute_difference_in_changes_between_atoms_as_percent_of_their_mean_size": null}, "PBEsol against HSE06": {"on_each_atom's_sign": {"agree": 0, "disagree": 0, "too_close_to_tell": 6}, "on_each_pair's_order": {"agree": 0, "disagree": 0, "too_close_to_tell": 15}, "mean_difference": -0.00333, "mean_absolute_difference_as_percent_of_the_mean_size": null, "mean_absolute_difference_in_changes_between_atoms_as_percent_of_their_mean_size": null}}, "PBEsol's initial-state shifts of all the Si atoms, with no hole": [{"layer": "Si₀.₂₅Ge₀.₇₅", "bonded_to": "four Ge", "atoms": 10, "mean_eV": 0.03, "range_eV": [0.02, 0.04]}, {"layer": "Si₀.₂₅Ge₀.₇₅", "bonded_to": "three Ge and one Si", "atoms": 10, "mean_eV": 0.0, "range_eV": [-0.05, 0.03]}, {"layer": "Si₀.₂₅Ge₀.₇₅", "bonded_to": "two Ge and two Si", "atoms": 2, "mean_eV": -0.05, "range_eV": [-0.05, -0.04]}, {"layer": "Si₀.₂₅Ge₀.₇₅", "bonded_to": "three Si and one Ge", "atoms": 2, "mean_eV": -0.09, "range_eV": [-0.09, -0.08]}], "median minutes for one hole on 32 CPUs, with each functional starting from the last one's orbitals": {"PBEsol": 10.3, "r²SCAN": 14.3, "HSE06": 85.6}, "run_times": ["single points of the ground state in VASP, in PBEsol, then r²SCAN, then HSE06 (192 atoms): 8,773 s on 32 vCPUs (AMD EPYC).", "single points with a core hole in VASP, in PBEsol, then r²SCAN, then HSE06, 6 runs (192 atoms): 4,800 to 9,195 s each on 32 vCPUs (AMD EPYC, Intel Xeon)."]}